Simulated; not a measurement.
{"formula": "Ag2Sn3Se6", "space_group": "C2/m", "property": "band gap", "method": {"name": "HSE06, without phonons or spin–orbit coupling, but for the values that name the coupling", "program": "dft", "known_error": "In our tests HSE06 closed several narrow gaps, of up to 0.3 eV, and an optical one of 0.75 eV. A zero can also be false where the real crystal has a lower symmetry."}, "notes": ["The calculation keeps the crystal's symmetry, so it could miss a gap that needs orbitals or charges to order, or atoms to pair."], "values": {"band_gap_eV": 0.0, "band_gap_with_spin_orbit_eV": 0.0}, "structure": {"cell": {"a": 6.864, "b": 11.894, "c": 6.969, "beta": 109.4}, "sites": [["Ag", "4g", 0, 0.1657, 0], ["Sn", "2c", 0, 0, 0.5], ["Sn", "4h", 0, 0.3328, 0.5], ["Se", "4i", 0.246, 0, 0.2483], ["Se", "8j", 0.2476, 0.1688, 0.7469]], "relaxed_in": "r²SCAN", "starting_structure": "a calculated one from the Alexandria database"}, "ground_state": {"method": "r²SCAN", "program": "dft", "energy_above_hull_meV_per_atom": 6, "band_gap_eV": 0.0, "band_gap_with_spin_orbit_eV": 0.0, "magnetic_order": "none"}, "notes_on_the_results": {"notes": ["When HSE06 is made self-consistent with spin–orbit coupling, there is still no gap."]}, "run_times": {"this_property": ["HSE06 single point with band energies (11 atoms, 4×4×4 k-mesh, bands at 9 k-points): 36 s on 16 vCPUs (AMD EPYC).", "HSE06 single point (11 atoms, 4×4×4 k-mesh): 25 s on 16 vCPUs (AMD EPYC).", "r²SCAN+SOC single point with band energies (11 atoms, 108 k-points, with a search for the band edges over many further k-points): 46 s on 16 vCPUs (AMD EPYC).", "HSE06+SOC single point with band energies (11 atoms, 4×4×4 k-mesh, bands at 4 k-points): 3.9 min on 32 vCPUs (AMD EPYC).", "Together these used 2.6 vCPU-hours."]}}